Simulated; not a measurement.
{"film": "amorphous In–Zn oxide (In:Zn = 5:1)", "defect": "one added H", "series": "Added H atoms in amorphous In–Zn oxide (In:Zn = 5:1), from site to site", "method": "Plane-wave PAW DFT in our DFT code, at the one k-point (¼, ¼, ¼) and at the film's own fixed lattice. r²SCAN found the structures, with the middle of a smooth cutoff at 330 eV in the searches and then at 540 eV. HSE06, DD-PBE0 and HISS are single points at those structures, at 510 eV. DD-PBE0 has 1/ε∞ = 0.244 of exact exchange, by the film's calculated ε∞, and HISS is a double range-separated hybrid. An even number of electrons was relaxed without spin, and then tested for a lower magnetic state in r²SCAN, but in the hybrids only at saddles with a narrow gap. \"HSE06, relaxed\" is no single point, but has each structure converged again in HSE06. At each charge DFT relaxed starting structures about the site, and for a full shell that stayed there a learned potential proposed more. The lowest form at the site was taken, which needn't be the lowest in the cell. Where hops were searched, it then settled, step by step, into any lower minimum that it reaches with its electrons kept, either over less than 0.2 eV or, if that minimum is no hop away, by a way no higher than its lowest hop. Values are for the settled form unless they say otherwise. H was searched throughout one sphere, of radius 3.5 Å about an O, so its forms lie at different places. At +1 it's a hydroxyl. At −1 it was searched as H⁻ on metal, and separately as a hydroxyl beside two electrons that metals trap within 4.2 Å of the H, and a level takes the lower of those in each method unless it says otherwise. That second search mostly began by drawing two metals together as the O between them made way. It had no learned potential, hops or settling, so how fast its form arises is unknown, and charge 0 wasn't started from it. A formation energy has the Fermi level at the conduction edge, counts O from ½O₂ and H from ½H₂ at rest, and has Kumagai and Oba's correction for a charge's images. A level (q/q′) is the Fermi level at which those charges tie. Levels are counted from the same method's conduction edge in the perfect cell, with its atoms at rest, so a negative one is in the gap and a positive one in the band. That edge is at Γ, from a 2×2×2 mesh. Electrons that spread over more than a quarter of the atoms are the band's, and give no value. Atoms' shares and charges, lengths and harmonic wavenumbers are r²SCAN's. A free energy adds the ideal gas and three modes for each atom that comes or goes, and no other change in the film's vibrations or edges. To see whether the glass itself had relaxed, each full shell's form was undone, with any missing O put back in the best of up to 25 holes. A form one hop away wasn't, and may include such a gain. It's the end of one of the lowest few hops, and others may end lower. In, Ga and Zn count as bonded to O within 2.65, 2.35 and 2.5 Å, and to H within 2.45, 2.2 and 2.25. A bond to O is broken or made if it passes that by 0.15 Å on both sides. Coordinates are in Å from the O, the vacant site, the H or the middle of two H.", "film's_making": "The film is modelled by 7 cubic, periodic and stoichiometric cells of 174 atoms, with no surface and no hydrogen of their own. A learned potential cooled each from a melt, at 30 K/ps from 1,900 to 700 K, at no pressure. Most compositions were cooled more slowly, but those like this one then tend to crystallise. 1 more of this film's cells was dropped for beginning to crystallise. r²SCAN relaxed the cells to zero pressure, though a cube keeps a shear stress of about 1 GPa, and aged them: it put a vacancy (neutral, and +2) or a proton at each O, or a hydride beside each metal atom, relaxed, undid that and relaxed again, and kept any form that was over 0.04 eV lower with no O–O or metal–metal bond. A wider search can still find lower ones. A sputtered or ALD film isn't made so, and its structure may differ.", "known_errors": "At 34 sites r²SCAN's search was repeated with twice the effort and another seed. Of their 60 forms, 49 kept their energy within 0.05 eV. Seven came out lower, by up to 0.4 eV (about 30% of r²SCAN's gap), and four higher, by up to 0.75. Forms in five compositions were relaxed again in cells eight times as large, in r²SCAN at the lower cutoff and with no new search. Some bare vacancies then gave their electrons to the band, and fell by 0.4 to 1.5 eV (30% of r²SCAN's gap or more), so the small cell can hold forms that a film wouldn't. They were all three neutral ones whose filled level lay within 0.3 eV of the conduction edge, three of 13 from there to 0.7, and seven of nine at +1 within 0.6, but none of 13 deeper forms. With electrons kept at the defect, 39 levels moved by 0.05 eV (root mean square; 4% of that gap), and 81 formation energies by 0.06, but 20 others, in which more than five atoms move over 0.5 Å, by 0.18 (15%). At the same structures, 16 r²SCAN levels differed in VASP by 0.04 eV, and 40 formation energies by 0.07 (root mean squares; 3 and 5% of the gap). From each method's conduction edge, 29 levels lay on average 0.57 eV higher in r²SCAN than in the RPA with G₀W₀'s edge, and 0.40 higher in HSE06 (19 and 14% of G₀W₀'s gap). DD-PBE0's and HISS's differed from the RPA's by 2 and 5% of it (root mean squares), though their gaps are 17% wider. Those tests were made before the hydroxyl was searched at −1. With about twice the starts its energy stayed within 0.05 eV at 17 of 24 sites, fell at six, by up to 0.3 eV (about 25% of r²SCAN's gap), and rose at one, by 0.4. A site then also starts from the whole cell's other minima, which lowered about one in eight, by a median of 0.3 eV and up to 1.2. Others may be missed by as much. In cells eight times as large, 20 forms with two electrons trapped beside one H were relaxed again too. Five of the nine whose filled level lay over r²SCAN's conduction edge or within 0.3 eV of it gave them to the band, but none of 11 deeper ones. With their electrons kept, their levels moved by 0.05 eV (root mean square; 3% of r²SCAN's gap). With the hydroxyl, 13 r²SCAN levels differed in VASP by 0.02 eV (2% of the gap), and 11 lay on average 0.57 eV over the RPA's, HSE06's 0.36 over, DD-PBE0's 0.04 under and HISS's 0.06 over (19, 12, 1 and 2% of G₀W₀'s gap). The correction for images puts its whole charge at the H, which by a model of two point charges lowers its level by about 0.02 eV.", "lab_check": "We found no measured thermodynamic level or formation energy of this defect in an amorphous film, so those and their trends with composition are unchecked. r²SCAN and HSE06 make H a shallow donor in crystalline ZnO, In₂O₃ and β-Ga₂O₃, as H or muonium is observed to be, while DD-PBE0 and HISS put its (+1/−1) level 0.3 eV under β-Ga₂O₃'s conduction edge. In dense amorphous InGaZnO₄ each method makes the lowest H⁺ stabler than the lowest H⁻ up to the conduction edge, in all eight cells, and in HSE06 no neutral atom was stable at any of 58 sites, as measured carriers and muons imply. A hydroxyl beside two trapped electrons, which was searched after that check, is stabler than the cell's lowest H⁺ at the edge in one of them in DD-PBE0 and HISS, and in none in r²SCAN or HSE06. With no bar set, H⁻'s filled level there (at the 50 or so sites where it stood out from the valence band) was on average 27% shallower in HSE06 than a measured state that grows with H but may be OH's, and 3 to 6% deeper in HISS and DD-PBE0. Five of hydrogen's harmonic wavenumbers in crystalline ZnO and In₂O₃ were 5.3% from measured ones in r²SCAN (root mean square, with the stretches' anharmonicity taken out), which just misses our bar of 5%. HSE06's gap of amorphous InGaZnO₄ is 21% under measured ones, and DD-PBE0's and HISS's are 8 to 9% over.", "cell": {"atoms": "In60 Zn12 O102", "side_Å": 13.24, "film's_density_g/cm³": 6.63}, "site": "cell 3, site 94, an O that was chosen at random, apart from its cell's others", "cell's_gap_eV": {"r²SCAN": 0.94, "HSE06": 1.91, "DD-PBE0": 2.54, "HISS": 2.8, "HSE06, relaxed": 2.0}, "calculated_static_permittivity_in_the_correction": 15.4, "charges": [{"charge": "+1", "starting_structures": "52, of which 9 went to another place or bonding", "hydrogen_is": "a hydroxyl", "hydrogen": [{"nearest_O_Å": 0.968, "next_O_Å": 2.17, "between_those_O_Å": 2.67, "nearest_O's_metals": "Zn at 2.01 Å (4 O), In at 2.17 Å (5 O)", "Bader_charge_e": 0.58}], "from_the_chosen_site_Å": 3.62, "film's_change": {"furthest_move": "O by 1.14 Å", "move_over_0.5_Å": "1 O and 1 In", "bonds_broken": "2 In–O", "bonds_made": "2 In–O"}, "atoms_within_3.5_Å_xyz": "H 0.00 0.00 0.00; O -0.84 -0.34 -0.33; O 1.56 -1.51 -0.17; Zn -0.27 -1.05 -2.12; O 1.67 1.74 -0.30; In -2.07 1.31 -1.02; In 2.79 0.14 0.54; O 1.71 0.28 2.30; In 0.47 -2.82 0.91; O -1.31 0.52 -2.90; O 1.52 -0.55 -3.00; In 0.61 2.06 2.70; O -2.84 1.85 0.80", "H's_wavenumbers_cm⁻¹": [3707, 804, 700], "formation_energy_eV": {"r²SCAN": -1.82, "HSE06": -1.7, "DD-PBE0": -1.43, "HISS": -1.4, "HSE06, relaxed": -1.65}, "of_which_the_images'_correction_in_r²SCAN_eV": 0.08, "to_add_for_a_free_energy_eV": {"for its H, against 0.05 bar of H₂": {"100 °C": 0.44}}}, {"charge": "0", "searched_without": "any start from the hydroxyl beside trapped electrons, which with one electron may be a form too, and the lowest", "starting_structures": "2, of which 1 trapped their charge elsewhere in the film and 1 gave electrons to the conduction band", "no_form": "r²SCAN found none here, and the hybrids weren't tried."}, {"charge": "−1", "searched_as": "H⁻ on metal", "starting_structures": "45, of which 15 gave electrons to the conduction band", "hydrogen_is": "H on metal", "hydrogen": [{"nearest_O_Å": 2.639, "its_metals": "In at 1.77 Å (5 O), In at 1.89 Å (5 O)", "Bader_charge_e": -0.41}], "from_the_chosen_site_Å": 2.27, "film's_change": {"furthest_move": "O by 0.79 Å", "move_over_0.5_Å": "1 O and 1 Zn", "bonds_broken": "1 In–O and 1 Zn–O", "bonds_made": "1 Zn–O"}, "atoms_within_3.5_Å_xyz": "H 0.00 0.00 0.00; In -0.63 -0.91 1.39; In -0.41 1.12 -1.46; O 2.61 0.25 -0.31; O 0.87 0.51 2.46; O 0.89 -1.32 -2.14; O 0.63 2.61 -0.16; O -2.05 -0.15 -1.86; In 2.17 1.72 1.05; O -1.25 -2.68 0.36; O -2.92 -0.34 0.87; O -2.07 2.28 -0.40; O 1.36 1.62 -2.59; O 0.58 -2.37 2.49", "H's_wavenumbers_cm⁻¹": [1804, 792, 558], "formation_energy_eV": {"r²SCAN": 0.88, "HSE06": 0.81, "DD-PBE0": 0.52, "HISS": 0.43, "HSE06, relaxed": 0.76}, "of_which_the_images'_correction_in_r²SCAN_eV": 0.08, "a_lower_form_one_hop_away": {"hop": "from H on metal to a hydroxyl", "barrier_in_r²SCAN_eV": 0.76, "formation_energy_eV": {"r²SCAN": 0.45, "HSE06": 0.42, "DD-PBE0": 0.14, "HISS": 0.39, "HSE06, relaxed": 0.33}}, "to_add_for_a_free_energy_eV": {"for its H, against 0.05 bar of H₂": {"100 °C": 0.31}}}, {"charge": "−1", "searched_as": "a hydroxyl beside two trapped electrons", "starting_structures": "92, of which 60 gave electrons to the conduction band, 8 went to another place or bonding and 2 trapped their charge elsewhere in the film, but the structure given came from a search of the whole cell, whose runs are in that one's record", "hydrogen_is": "a hydroxyl", "hydrogen": [{"nearest_O_Å": 1.003, "next_O_Å": 1.68, "between_those_O_Å": 2.64, "nearest_O's_metals": "In at 2.12 Å (6 O), In at 2.24 Å (4 O), In at 2.50 Å (6 O)", "Bader_charge_e": 0.62}], "trapped_electrons": {"of_the_highest_filled_level": "In with 5 O has 19% (and gains 0.55 e), In with 4 O has 16% (and gains 0.42 e)", "closest_of_those_metals": "In–In at 2.81 Å, against 3.72 in the perfect film"}, "from_the_chosen_site_Å": 2.96, "film's_change": {"furthest_move": "In by 1.61 Å", "move_over_0.5_Å": "4 In, 7 O and 1 Zn", "bonds_broken": "5 In–O and 2 Zn–O", "bonds_made": "7 In–O and 1 Zn–O"}, "atoms_within_3.5_Å_xyz": "H 0.00 0.00 0.00; O 0.18 0.99 0.02; O -0.84 -1.45 0.05; Zn -0.93 -0.99 1.94; In -0.27 1.71 -1.92; In 2.06 1.86 0.89; O 0.87 -1.67 2.24; In -1.62 2.10 1.35; O -0.80 0.77 2.76; O -1.72 0.31 -2.41; In -2.68 -0.98 -0.91; O -2.99 0.51 0.71; O 1.38 0.66 -2.74; In 2.20 -1.10 -2.05; In 0.23 -3.20 0.52; O 1.96 -2.60 -0.58; O 3.31 -0.22 -0.43", "H's_wavenumbers_cm⁻¹": [2954, 1119, 980], "trapped_electrons'_Kohn–Sham_level_eV": {"r²SCAN": -0.13, "HSE06": -0.67, "DD-PBE0": -1.27, "HISS": -1.18}, "formation_energy_eV": {"r²SCAN": -0.27, "HSE06": -0.48, "DD-PBE0": -0.77, "HISS": -0.83}, "of_which_the_images'_correction_in_r²SCAN_eV": 0.06}], "level_(+1/−1)_from_the_conduction_edge_eV": {"r²SCAN": 0.77, "HSE06": 0.61, "DD-PBE0": 0.33, "HISS": 0.28}, "that_level_with_each_form_at_−1_eV": {"searched as H⁻ on metal": {"r²SCAN": 1.35, "HSE06": 1.26, "DD-PBE0": 0.97, "HISS": 0.91, "HSE06, relaxed": 1.21}, "searched as a hydroxyl beside two trapped electrons": {"r²SCAN": 0.77, "HSE06": 0.61, "DD-PBE0": 0.33, "HISS": 0.28}}, "that_level_with_the_lower_forms_one_hop_away_eV": {"r²SCAN": 0.77, "HSE06": 0.61, "DD-PBE0": 0.33, "HISS": 0.28}, "stable_charge_at_the_conduction_edge,_before_any_hop": {"r²SCAN": "+1", "HSE06": "+1", "DD-PBE0": "+1", "HISS": "+1"}, "those_methods_agree_on_it": true, "notes": ["At charge +1, it settled outside the places or the bonding that were searched, and the values are for where it went.", "In the second form at −1, in r²SCAN, the highest filled level lies over the conduction edge or within 0.3 eV of it, so in a larger cell the band may take its electrons.", "In the second form at −1, relaxing in HSE06 led to another structure, with a move of 0.6 Å, so that has no value.", "In the second form at −1, the film doesn't go back once the defect is undone, but in r²SCAN stays 0.10 eV over where it began."], "note_on_the_runs": "A run of rough relaxations has up to four, with the time of all and the steps of the longest.", "run_times": ["rough r²SCAN relaxations of a search, in our DFT code, 29 runs (174 to 175 atoms): 53 to 452 s each on 8 vCPUs (AMD EPYC, Intel Xeon).", "relaxations with a learned potential, and not DFT, 2 runs (175 atoms): 5 to 6 s each on one shared H100.", "rough r²SCAN relaxations of a search, in our DFT code, 28 runs (174 to 175 atoms): 125 to 3,013 s each on 4 vCPUs (AMD EPYC, Intel Xeon).", "r²SCAN relaxation and single point, in our DFT code, 5 runs (174 to 175 atoms): 190 to 619 s each on 8 vCPUs (AMD EPYC, Intel Xeon).", "single points in HSE06, DD-PBE0, HISS, with the search for lower states, in our DFT code, 4 runs (174 to 175 atoms): 42 to 55 s each on one H100.", "HSE06 relaxation and single point, in our DFT code, 4 runs (174 to 175 atoms): 23 to 28 s each on one H100.", "r²SCAN force constants by finite differences, in our DFT code, 3 runs (175 atoms): 163 to 385 s each on 8 vCPUs (AMD EPYC).", "the molecule H₂ in each method, in our DFT code (2 atoms): 63 s on one H200.", "single points in r²SCAN, HSE06, DD-PBE0, HISS, with the search for lower states, in our DFT code (174 atoms): 148 s on one H100.", "single points in HSE06, with the search for lower states, in our DFT code (174 atoms): 44 s on one H100."]}